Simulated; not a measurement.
{"formula": "BaSiS3", "space_group": "C2/c", "property": "electronic permittivity and Born charges", "method": {"name": "HSE06 perturbation theory, with the ions held, on the structure from r²SCAN+rVV10", "program": "dft", "known_error": "In our tests of HSE06 on 19 crystals without moments, the electronic permittivity was typically 2% from the measured one, and at worst 35% too low."}, "notes": ["The indices and the reflectance, at normal incidence, hold well below the gap and above the vibrations, and the polarisability is by Clausius and Mossotti's relation. A single permittivity is a mean over directions, and the single index and the reflectance follow from the mean electronic permittivity. The principal indices are listed lowest first, and the birefringence is their spread.", "Tensors have x along a and y in the plane of a and b, and a Born tensor is that of the atom at its site's listed position, with a row for each direction of the field. An element's sites are numbered in the structure's order.", "The structure's stability wasn't tested in HSE06.", "The remaining notes are on the crystal's structure and ground state.", "The gap in r²SCAN+rVV10 is typically 20 to 30% too narrow, by our tests."], "caution": "Some of these results are doubtful; see the notes after them.", "values": {"electronic_permittivity": 3.89, "refractive_index": 1.97, "principal_refractive_indices": [1.938, 1.939, 2.037], "birefringence": 0.099, "reflectance_below_the_gap": 0.107, "electronic_polarisability_Å3_per_formula_unit": 17.1, "electronic_permittivity_tensor": [[3.76, 0, 0.01], [0, 3.76, 0], [0.01, 0, 4.15]], "born_charges_e": [{"site": "Ba1", "mean": 2.71, "tensor": [[2.91, 0.5, 0.26], [0.5, 2.33, 0.15], [0, 0, 2.89]]}, {"site": "Ba2", "mean": 2.68, "tensor": [[2.44, 0.24, -0.16], [0.24, 2.72, 0.09], [-0.01, 0, 2.89]]}, {"site": "Si1", "mean": 2.73, "tensor": [[2.34, 0, -0.01], [0, 2.48, 0], [0, 0, 3.38]]}, {"site": "Si2", "mean": 2.73, "tensor": [[2.44, 0.04, 0], [0.05, 2.38, 0], [-0.01, 0, 3.36]]}, {"site": "S1", "mean": -1.59, "tensor": [[-2.54, 0, 0.03], [0, -0.88, 0], [0, 0, -1.36]]}, {"site": "S2", "mean": -1.9, "tensor": [[-1.32, -0.03, 0], [0.02, -1.96, -0.86], [0.01, -0.63, -2.43]]}, {"site": "S3", "mean": -1.62, "tensor": [[-1.33, 0.74, -0.01], [0.72, -2.15, -0.02], [-0.01, 0, -1.37]]}, {"site": "S4", "mean": -1.93, "tensor": [[-1.79, -0.27, 0.77], [-0.27, -1.48, 0.45], [0.57, 0.33, -2.51]]}, {"site": "S5", "mean": -1.89, "tensor": [[-1.8, -0.3, -0.74], [-0.26, -1.47, -0.43], [-0.55, -0.32, -2.4]]}]}, "structure": {"cell": {"a": 15.601, "b": 8.994, "c": 13.532, "beta": 112.8}, "sites": [["Ba", "4c", 0.25, 0.25, 0], ["Ba", "8f", 0.0798, 0.2405, 0.5003], ["Si", "4e", 0, 0.6681, 0.25], ["Si", "8f", 0.1236, 0.039, 0.2515], ["S", "4e", 0, 0.1526, 0.25], ["S", "8f", 0.0492, 0.4372, 0.8977], ["S", "8f", 0.1185, 0.2025, 0.7504], ["S", "8f", 0.1281, 0.0932, 0.1041], ["S", "8f", 0.226, 0.0935, 0.3983]], "relaxed_in": "r²SCAN+rVV10", "starting_structure": "a calculated one from the Alexandria database"}, "ground_state": {"method": "r²SCAN+rVV10", "program": "dft", "energy_above_hull_meV_per_atom": 60, "magnetic_order": "none"}, "notes_on_the_results": {"notes": ["Those differ slightly, which adds to the error of any difference between the runs, and can by itself fail a check.", "The field's k-mesh was a little too coarse. So HSE06's response is corrected by two thirds of the change that r²SCAN shows from that mesh to a converged one, since HSE06's electronic permittivity changed by about that share in our tests. Uncorrected, the mean electronic permittivity is 3.82."]}, "run_times": {"this_property": ["HSE06 single point (30 atoms, 4 k-points): 11 s on 16 vCPUs (AMD EPYC).", "HSE06 DFPT permittivity and Born charges with their ground state (30 atoms, 4 k-points): 16 min on 32 vCPUs (Intel Xeon).", "r²SCAN DFPT permittivity and Born charges with their ground state (30 atoms, 4 k-points): 2.9 min on 16 vCPUs (Intel Xeon).", "r²SCAN DFPT permittivity and Born charges with their ground state (30 atoms, 15 k-points, further k-points of its own for the field's response): 40 s on 16 vCPUs (AMD EPYC).", "Together these used 9.4 vCPU-hours."]}}